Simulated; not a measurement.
{"formula": "RuSbS", "space_group": "P2_1/c", "property": "dielectric response", "method": {"name": "r²SCAN perturbation theory, at 0 K", "program": "dft", "known_error": "In our tests against measurements, in r²SCAN, electronic permittivities over 5, in transition metals' compounds, were typically 16% too high (12 crystals), and static ones from 20 to 40 were 16% off (20, mostly measured at room temperature)."}, "notes": ["In our tests on crystals that have gaps under 1.5 eV and no Pb or Bi, the electronic permittivity was up to 40% off.", "The indices and the reflectance, at normal incidence, hold well below the gap and above the vibrations, and the polarisability is by Clausius and Mossotti's relation. A single permittivity is a mean over directions, and the single index and the reflectance follow from the mean electronic permittivity. The principal indices are listed lowest first, and the birefringence is their spread.", "Tensors have x along a and y in the plane of a and b, and a Born tensor is that of the atom at its site's listed position, with a row for each direction of the field.", "The listed frequencies are harmonic, at Γ and transverse, with each degenerate set given once. Stability away from Γ wasn't calculated.", "The values leave out spin–orbit coupling."], "caution": "Some of these results are doubtful; see the notes after them.", "structure": {"cell": {"a": 6.221, "b": 6.158, "c": 6.232, "beta": 111.59}, "sites": [["Ru", "4e", 0.204, 0.0124, 0.1974], ["Sb", "4e", 0.3506, 0.6287, 0.1291], ["S", "4e", 0.1471, 0.1321, 0.8204]], "relaxed_in": "r²SCAN", "starting_structure": "a calculated one from the Materials Project"}, "values": {"static_permittivity": 26.8, "electronic_permittivity": 18.3, "ionic_permittivity": 8.49, "refractive_index": 4.28, "principal_refractive_indices": [4.198, 4.28, 4.352], "birefringence": 0.154, "reflectance_below_the_gap": 0.386, "electronic_polarisability_Å3_per_formula_unit": 11.3, "static_permittivity_tensor": [[26.1, 0, 0.6], [0, 26.7, 0], [0.6, 0, 27.5]], "electronic_permittivity_tensor": [[17.9, 0, 0.3], [0, 18.9, 0], [0.3, 0, 18.1]], "born_charges_e": [{"site": "Ru", "mean": -5.59, "tensor": [[-5.66, -0.18, -0.25], [-0.51, -5.26, 0.7], [-0.18, 0.12, -5.85]]}, {"site": "Sb", "mean": 3.64, "tensor": [[3.59, 0.08, 0.22], [0.11, 3.43, -0.23], [-0.25, 0.11, 3.9]]}, {"site": "S", "mean": 1.95, "tensor": [[2.08, 0.01, 0.03], [-0.06, 1.83, -0.33], [0.43, -0.14, 1.95]]}], "infrared_active_frequencies_cm-1": [131, 136, 164, 192, 194, 204, 206, 216, 217, 308, 308, 330, 334, 386, 396], "permittivity_that_each_adds": [0.01, 0.45, 0.76, 1.6, 0.22, 0.56, 0.39, 0.81, 1.74, 0.01, 0.92, 0.35, 0.09, 0.18, 0.41], "other_optical_frequencies_cm-1": [109, 115, 140, 142, 163, 166, 206, 210, 212, 222, 260, 260, 299, 303, 311, 345, 368, 409], "highest_polar_longitudinal_frequency_cm-1": 411}, "ground_state": {"method": "r²SCAN", "program": "dft", "energy_above_hull_meV_per_atom": 0, "magnetic_order": "none"}, "notes_on_the_results": {"notes": ["The k-mesh may be coarse for the vibrations. It wasn't refined further, since a small error in their forces would change the static permittivity by under 4%.", "The least direct gap is only 1.26 eV in r²SCAN, whose gaps are usually too narrow, so the electronic permittivity and the figures that follow from it may be too large. In our tests r²SCAN's ε∞ was 7% above measurement in GaAs, but 29% in Cu₂O, whose band edge has d states.", "Of the 8.49 that the ions add to the mean permittivity, 1.74 comes from the vibration at 217 cm⁻¹ (kinetic energy 49% Sb and 48% Ru), 1.60 from that at 192 cm⁻¹ (53% Sb and 40% Ru) and 0.92 from that at 308 cm⁻¹ (83% S and 16% Ru). The lowest vibration that adds 0.1 or more is at 136 cm⁻¹ (82% Sb and 14% Ru), and adds 0.45. The polar vibrations' mean frequency, weighted by what each adds and taken over inverse squares, is 208 cm⁻¹.", "The lowest optical vibration's kinetic energy is 84% Sb, and the highest one's 96% S.", "The structure's symmetry forbids piezoelectricity.", "The remaining notes are on the crystal's structure and ground state.", "Without spin–orbit coupling, a narrow gap in r²SCAN of a compound of Sb, Te, Hg or Tl can be too wide as well as too narrow."]}, "run_times": {"this_property": ["r²SCAN DFPT Γ-point phonons, permittivity and Born charges with their ground state (12 atoms, 5×5×5 k-mesh, 5×5×5 k-mesh for the density and further k-points of its own for the field's response): 84 s on 16 vCPUs (AMD EPYC)."]}}